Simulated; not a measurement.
{"formula": "Sr2Pd3O8", "space_group": "C2/m", "property": "orbital make-up of the electronic states", "method": {"name": "r²SCAN, with Löwdin's projections of the states", "program": "our DFT code", "known_error": "In our tests on 61 crystals, our DFT code and VASP agreed within 0.05 eV on a centre and 1 point on a share nine times in ten, but another choice of orbitals often changes a share by 10 to 60% of itself, and typically moves a centre by 0.1 eV, or by 0.3 for an early metal's d and 0.7 for a metal's p."}, "notes": ["Our DFT code projects the states on free atoms' orbitals, made orthogonal by Löwdin's method, and our own script averages over energy, so counts and shares are approximate.", "A shell's centre is the mean energy of the middle 80% of its filled states, over all its element's atoms, and its marks are the means around their 10% and 90% points. Its count includes its share of the bonds, so a formally empty shell has one too.", "What a shell has below the lowest energy that is counted, as in the 2s bands of N, O and F, is left out, so its count can be short.", "Energies are from the valence-band top, and states are counted down to −12 eV. A shell may have gaps between its marks, so its centre is a mean and needn't be a level. Weight in a distant band can pull a mark far out, and the centre too.", "The shares of the highest filled and the lowest empty state are means over any states that are degenerate with them. Those within 0.3 eV can differ, since a flatter band nearby can outweigh that state.", "The rest of the states lies in shells that aren't named, such as most elements' outer s, or in no orbital, as between the atoms. Most metals' empty p shells aren't projected on, so their neighbours' counts and shares take in part of that weight.", "The empty d shell of Sr is projected on for the shares, and not for the counts.", "The d shell of Sr is wide enough to take in part of the neighbours' states, so its weight in the filled states can be too high.", "The remaining notes are on the crystal's structure and ground state.", "In our tests on compounds of Rh, Ir, Pd, Pt or Au with oxygen or a halogen, the gap in r²SCAN was typically 30 to 50% narrower than HSE06's, which may itself be too wide."], "values": {"filled_shells": {"Pd 4d": {"electrons_per_atom": 7.9, "centre_eV": -3.93, "lower_mark_eV": -6.3, "upper_mark_eV": -0.9}, "O 2p": {"electrons_per_atom": 4.9, "centre_eV": -3.03, "lower_mark_eV": -5.9, "upper_mark_eV": -0.7}}, "shares_within_0.3_eV_of_the_valence_band_top_percent": {"O 2p": 63, "Pd 4d": 32, "Sr 4d": 2, "the rest": 4}, "shares_within_0.3_eV_of_the_conduction_band_bottom_percent": {"Pd 4d": 45, "O 2p": 42, "Sr 4d": 4, "the rest": 10}, "shares_of_the_highest_filled_state_percent": {"O 2p": 61, "Pd 4d": 33, "Sr 4d": 1, "the rest": 6}, "shares_of_the_lowest_empty_state_percent": {"Pd 4d": 46, "O 2p": 37, "Sr 4d": 6, "the rest": 10}}, "structure": {"cell": {"a": 11.636, "b": 6.207, "c": 5.277, "beta": 109.78}, "sites": [["Sr", "4i", 0.2788, 0, 0.8339], ["Pd", "2a", 0, 0, 0], ["Pd", "4h", 0, 0.2527, 0.5], ["O", "4i", 0.0931, 0, 0.4021], ["O", "4i", 0.4009, 0, 0.5453], ["O", "8j", 0.1002, 0.2219, 0.8909]], "relaxed_in": "r²SCAN", "starting_structure": "a calculated one from the Alexandria database"}, "ground_state": {"method": "r²SCAN", "program": "our DFT code", "energy_above_hull_meV_per_atom": 0, "magnetic_order": "none"}, "run_times": {"this_property": ["Our DFT code, r²SCAN single point with density of states, 2 runs (13 atoms, 5×5×5 k-mesh, 11×11×11 k-mesh for the density of states): 27 to 30 s each on 16 vCPUs (AMD EPYC).", "Of these, the runs added for the analysis of the shells (methods run: r²SCAN) used 7.2 vCPU-minutes.", "Of these, the runs added for the analysis of the band edges (methods run: r²SCAN) used 8.0 vCPU-minutes.", "A calculation may also rest on runs that weren't added for it."]}}